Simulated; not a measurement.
{"step": "the O vacancy + H₂ → 2 H on its cations", "site": "a vacancy of O", "place": "1.2 Å into the amorphous SiO₂ from interface 1, the Ga face, (0001), of GaN under SiO₂", "stack": "SiO₂ on the polar faces of GaN", "series": ["the reactions of one O vacancy (at O241, a vacancy of O) in a stack of SiO₂ on the polar faces of GaN, by the reagent", "the step the O vacancy + H₂ → 2 H on its cations, at the O vacancy of amorphous SiO₂ in a stack of SiO₂ on the polar faces of GaN, by its depth at interface 1, the Ga face, (0001), of GaN under SiO₂"], "model": "The clean cell has 266 atoms and is 11.5 × 11.5 Å in the plane. It repeats 12 Å of GaN and 13 Å of amorphous SiO₂, with no vacuum. In the plane the GaN has r²SCAN's lattice constant (a = 3.184 Å). The film is one small, fully bonded network of about 2.3 g/cm³, which stands in for the glass. Interface 1 has 12 Ga–O bonds to the film. Interface 2 has seven N–Si and four N–Ga bonds to the film, with four Ga atoms in the film beside it. Both faces' bonding was chosen by counting electrons, to fill every bond and to offset the crystal's polarisation. The cell has one threefold Ga atom and three threefold O atoms. The cell is one of 48 networks that were annealed by switching bonds under a model of springs, with six H atoms on chosen sorts of site. The learned potential PET-MAD relaxed the lowest, and r²SCAN chose among eight for a low energy, a clean gap, a small field in the channel and a usual density. The cell was aged until 47 anneals and pushes with PET-MAD proposed nothing that r²SCAN put 0.01 eV lower. r²SCAN then relaxed its atoms and its period. A real interface has many local structures, and this is only one.", "method": "Plane-wave PAW DFT in our DFT code, with waves that fade out about a cutoff of 510 eV and end at 561, the one k-point (¼, ¼, ¼) and 0.01 eV of Gaussian smearing. A model of springs sketched routes for this step, with its possible partners and the sides from which they meet. A learned potential followed those, and proposed 2 routes. The meta-GGA r²SCAN took a single point at each one's top, and relaxed the ends of each, with all atoms free in a fixed lattice. It ran a climbing-image nudged elastic band of five inner images on 2 of them, and the one with about the lowest top is given, with a preference for the named bonds and for low ends. The screened hybrid HSE06 then relaxed that route's ends and band again. The values in the double range-separated hybrid HISS are single points on HSE06's structures. The values in r²SCAN+rVV10 and the GGA RPBE are single points on r²SCAN's structures. The periodic images of each stage's fitted dipole are removed by this study's own model of layered dielectrics. Every functional's start, top and end were solved with a search for lower electronic states. This is one step at one site of one model, and another mechanism can be lower. The energies have no vibrations, tunnelling or temperature.", "known_errors": "Against 10 measured activation energies of H₂'s reaction with dangling bonds and of the H's loss, with zero-point terms, HSE06 was 0.35 eV off on average (16% of their size). That missed our marks, but beat predicting no change between like cases. The others' mean misses were: HISS 0.36 eV (17%), r²SCAN 0.39 eV (18%). At the Si and Ge of a channel, its barriers counted from H₂ in the gas were on average 0.33 eV too low (21%), and its energies to free an H atom 0.48 eV too high (18%). Some of the measured barriers count from H₂ dissolved in the oxide, which could move that first error by 0.1 eV (6%) either way. Those are all in Si, SiGe, SiC or SiO₂, and no other material's, passivant's or step's energy was checked. In 162 cases drawn at random, a wider search from another seed found a top over 0.1 eV lower in r²SCAN for 11, by up to 1.05 eV (65% of its barrier). In 124 cases, VASP's r²SCAN barrier on the same structures differed by 0.01 eV on average (0.9%). A site alone was relaxed once from the clean stack's structure, with no search for lower forms. ", "notes": ["In r²SCAN the path passes a well of at least 0.26 eV, so it is more than one step, and only one of its tops was climbed."], "conventions": "The reaction energy is the end's less the start's. Each is this route's own local minimum, with the reactants or the products side by side, and their lowest form can lie well under it. Atoms keep their numbers in the clean stack, but for added ones and the site's own H, which follow those, and z runs across the layers. Each near atom is given in one periodic image, so a bond may cross the cell's edge. An IAO charge is an atom's charge in our DFT code's intrinsic atomic orbitals.", "bonds_in_HSE06": {"broken": ["Ga136–O153", "Ga147–Si204", "H267–H268"], "formed": ["Ga147–H268", "Si204–H267"]}, "barrier_eV": {"HSE06": 1.57, "HISS": 1.55, "r²SCAN": 1.6, "r²SCAN+rVV10": 1.62, "RPBE": 1.76}, "reverse_barrier_eV": {"HSE06": 2.53, "HISS": 2.83, "r²SCAN": 2.48, "r²SCAN+rVV10": 2.46, "RPBE": 2.12}, "reaction_energy_eV": {"HSE06": -0.95, "HISS": -1.28, "r²SCAN": -0.88, "r²SCAN+rVV10": -0.84, "RPBE": -0.36}, "eV over the neutral site alone and H₂ in the gas": {"start": {"HSE06": -0.07, "HISS": -0.17, "r²SCAN": -0.14, "r²SCAN+rVV10": -0.23, "RPBE": 0.19}, "top": {"HSE06": 1.51, "HISS": 1.38, "r²SCAN": 1.46, "r²SCAN+rVV10": 1.39, "RPBE": 1.95}, "end": {"HSE06": -1.02, "HISS": -1.45, "r²SCAN": -1.02, "r²SCAN+rVV10": -1.07, "RPBE": -0.17}}, "agreement_of_the_functionals": {"spread_of_the_barrier": "0.21 eV, or 13% of HSE06's barrier", "all_give_the_reaction_energy_one_sign": true}, "paths": {"HSE06": {"distance_along_it_angstrom": [0.0, 1.84, 4.25, 5.4, 6.87, 9.26, 11.52], "uncorrected_energy_eV": [0.0, 0.33, 0.71, 0.51, 0.58, 1.58, -0.95], "lengths_angstrom": {"Ga136–O153": [2.25, 2.2, 2.17, 2.17, 2.4, 2.92, 3.34], "Ga147–Si204": [2.59, 2.59, 2.58, 2.58, 2.6, 3.07, 3.69], "Ga147–H268": [3.84, 3.01, 2.52, 2.56, 2.82, 2.41, 1.53], "Si204–H267": [4.08, 3.23, 3.37, 3.48, 2.73, 1.8, 1.45], "H267–H268": [0.76, 0.75, 0.74, 0.75, 0.74, 0.82, 2.03]}}, "r²SCAN": {"distance_along_it_angstrom": [0.0, 1.62, 4.07, 5.82, 7.43, 9.28, 11.62], "uncorrected_energy_eV": [0.0, 0.26, 0.78, 0.52, 0.83, 1.6, -0.88], "lengths_angstrom": {"Ga136–O153": [2.29, 2.21, 2.18, 2.14, 2.59, 2.89, 3.31], "Ga147–Si204": [2.59, 2.6, 2.57, 2.59, 2.62, 3.08, 3.69], "Ga147–H268": [3.83, 3.11, 2.59, 2.6, 2.72, 2.41, 1.53], "Si204–H267": [4.06, 3.21, 3.3, 3.43, 2.55, 1.81, 1.45], "H267–H268": [0.76, 0.75, 0.74, 0.74, 0.74, 0.82, 2.06]}}}, "hydrogen's_vibrations_in_r²SCAN": {"moving_atoms_with_all_others_held": ["H267", "H268"], "harmonic_modes_per_cm": {"start": [215, 279, 407, 569, 689, 4086], "top": [448, 516, 859, 990, 1549, 3152], "end": [555, 651, 870, 906, 2068, 2348], "H₂ in the gas": [4437]}, "note": "The top's unstable mode needs atoms that are held here, so it isn't among these, and the top's zero-point term keeps a mode too many.", "zero_point_energy_to_add_eV": {"barrier": {"H": 0.079, "D": 0.056}, "top_over_H₂_in_the_gas": {"H": 0.19, "D": 0.13}, "reverse_barrier": {"H": 0.007, "D": 0.005}, "reaction_energy": {"H": 0.072, "D": 0.051}}}, "rates": {"about": "Estimates as (kT/h) exp(−barrier/kT), with any zero-point term above, and with no entropy or tunnelling. They are for atoms that already lie as at that end, so the supply of a reactant isn't in them. A barrier under 0.15 eV has none, nor has a path with no top between its ends, or an end that is held or that lies over a dip. The isotope ratio is from the harmonic partition functions of the modes above. An error of 0.1 eV is a factor of 18 at 125 °C, and of 6 at 400 °C.", "forward at 125 °C": {"log10_per_second": {"HSE06": -8.0, "HISS": -7.7, "r²SCAN": -8.3, "r²SCAN+rVV10": -8.6, "RPBE": -10.4}, "spread_in_decades": 2.7, "rate_over_that_with_D_for_every_moving_H": 0.8}, "forward at 400 °C": {"log10_per_second": {"HSE06": 0.8, "HISS": 1.0, "r²SCAN": 0.6, "r²SCAN+rVV10": 0.4, "RPBE": -0.6}, "spread_in_decades": 1.6, "rate_over_that_with_D_for_every_moving_H": 1.0}, "reverse at 125 °C": {"log10_per_second": {"HSE06": -19.2, "HISS": -23.0, "r²SCAN": -18.6, "r²SCAN+rVV10": -18.3, "RPBE": -14.0}, "spread_in_decades": 9.0, "rate_over_that_with_D_for_every_moving_H": 0.9}, "reverse at 400 °C": {"log10_per_second": {"HSE06": -5.8, "HISS": -8.1, "r²SCAN": -5.5, "r²SCAN+rVV10": -5.3, "RPBE": -2.8}, "spread_in_decades": 5.3, "rate_over_that_with_D_for_every_moving_H": 0.9}}, "electrons_in_HSE06": {"gap of GaN, eV": 3.21, "start": {"iao_charges": {"H267": 0.08, "H268": 0.06, "Si204": 1.44, "Ga147": 0.5}, "localised orbitals over the valence edge of GaN": [{"eV": 0.49, "spin": "both", "filling": 1.0, "largest_shares": {"Ga147": 0.25, "Si204": 0.23, "O261": 0.12, "N134": 0.09}}]}, "top": {"iao_charges": {"H267": 0.09, "H268": 0.04, "Si204": 1.65, "Ga147": 0.3}, "localised orbitals over the valence edge of GaN": [{"eV": 2.11, "spin": "both", "filling": 1.0, "largest_shares": {"Ga147": 0.34, "H268": 0.14, "N134": 0.08, "H267": 0.07}}, {"eV": 5.68, "spin": "both", "filling": 0.0, "largest_shares": {"Si204": 0.08, "Ga140": 0.07, "Ga147": 0.07, "H268": 0.06}}]}, "end": {"iao_charges": {"H267": -0.17, "H268": -0.1, "Si204": 1.53, "Ga147": 0.67}, "localised orbitals over the valence edge of GaN": [{"eV": -0.07, "spin": "both", "filling": 1.0, "largest_shares": {"H268": 0.2, "H267": 0.14, "O243": 0.07, "N133": 0.07}}]}}, "ends_in_HSE06": {"start": [{"atom": "H267", "bonds_angstrom": {"H268": 0.764}}, {"atom": "H268", "bonds_angstrom": {"H267": 0.764}}, {"atom": "Si204", "bonds_angstrom": {"O261": 1.603, "O265": 1.642, "O243": 1.655, "Ga147": 2.593}, "bond_angles_degrees": [91.6, 100.5, 108.4, 110.0, 112.6, 129.0]}, {"atom": "Ga147", "bonds_angstrom": {"N134": 2.029, "N131": 2.051, "N133": 2.052, "Si204": 2.593}, "bond_angles_degrees": [86.2, 97.7, 101.0, 105.4, 116.7, 141.8]}], "end": [{"atom": "H267", "bonds_angstrom": {"Si204": 1.454}}, {"atom": "H268", "bonds_angstrom": {"Ga147": 1.533}}, {"atom": "Si204", "bonds_angstrom": {"H267": 1.454, "O261": 1.615, "O265": 1.623, "O243": 1.624}, "bond_angles_degrees": [105.0, 107.3, 108.7, 109.6, 113.0, 113.3]}, {"atom": "Ga147", "bonds_angstrom": {"H268": 1.533, "N134": 1.983, "N131": 1.99, "N133": 1.995}, "bond_angles_degrees": [104.9, 105.3, 105.9, 107.7, 109.7, 122.2]}]}, "near_atoms_in_HSE06_angstrom": {"start": {"H268": [3.4, -0.39, -0.99], "H267": [2.92, -0.94, -0.78], "Si204": [-0.38, 1.41, -0.29], "Ga147": [-0.17, -0.12, -2.38], "O265": [-1.33, 1.21, 1.03], "O254": [0.81, -0.56, 2.11], "O243": [1.08, 2.08, 0.06], "O261": [-1.25, 2.48, -1.11], "O260": [2.31, -2.27, 0.79], "Si207": [1.57, 0.61, 2.96], "O229": [-2.64, -2.52, -0.71], "O211": [0.61, 1.91, 3.17], "N134": [0.34, 1.56, -3.39], "O247": [0.95, -3.64, -0.97], "N133": [1.08, -1.49, -3.25], "Si185": [1.98, 3.42, -0.3], "N131": [-1.92, -0.76, -3.24], "O153": [3.13, 2.88, -1.37], "Si181": [-2.68, 2.06, 1.39], "Ga150": [2.13, 2.13, -2.89], "Ga139": [-1.05, 2.82, -2.85], "Si201": [2.34, -3.61, -0.17], "Ga143": [-2.5, -2.55, -2.54], "Ga149": [2.91, -1.04, -2.97], "Ga146": [0.65, -3.36, -2.72], "Ga144": [-3.28, 0.53, -3.05], "O245": [-2.47, 3.66, 1.17], "N135": [3.41, 0.77, -3.38], "O152": [3.62, -3.53, -1.12], "O154": [5.48, 0.8, -0.86], "Ga142": [5.18, 1.23, -2.61], "N123": [4.21, -2.28, -3.52], "H155": [5.78, -1.91, -1.18], "Ga136": [4.1, 4.24, -2.88]}, "top, those over 0.1 Å from the start": {"H268": [0.0, 0.0, 0.0], "H267": [0.05, 0.08, 0.81], "Si204": [-0.52, 1.61, 0.06], "O265": [-1.57, 1.41, 1.26], "O254": [0.85, -0.62, 2.25], "O243": [0.86, 2.32, 0.45], "O261": [-1.31, 2.34, -1.1], "Si207": [1.6, 0.59, 3.06], "O247": [0.98, -3.54, -1.0], "N133": [1.12, -1.57, -3.4], "Si185": [1.91, 3.41, -0.22], "O153": [2.85, 2.53, -1.2], "Si181": [-2.93, 2.25, 1.52], "Ga149": [2.9, -1.07, -3.12], "O245": [-2.6, 3.81, 1.25], "Ga136": [4.2, 4.31, -3.09]}, "end, those over 0.1 Å from the start": {"H268": [-0.12, -0.61, -1.13], "H267": [0.5, 0.75, 0.24], "Si204": [-0.42, 1.87, 0.3], "Ga147": [-0.17, -0.33, -2.64], "O265": [-1.56, 1.55, 1.41], "O254": [0.8, -0.56, 2.23], "O243": [0.46, 3.19, 0.66], "O261": [-1.22, 2.11, -1.07], "O260": [2.28, -2.14, 0.73], "N134": [0.31, 1.43, -3.4], "N133": [1.13, -1.62, -3.44], "Si185": [1.79, 3.68, -0.14], "N131": [-1.95, -0.84, -3.36], "O153": [2.38, 2.44, -1.0], "Si181": [-2.96, 2.31, 1.58], "Ga150": [2.05, 2.02, -2.74], "Ga139": [-1.04, 2.69, -2.76], "Si201": [2.34, -3.5, -0.2], "Ga149": [2.91, -1.11, -3.11], "O245": [-2.68, 3.88, 1.31], "Ga136": [4.19, 4.3, -3.1]}}, "other_routes_in_r²SCAN": ["Its top lies 0.31 eV over the given one's."], "run_times": ["r²SCAN relaxation in our DFT code (266 atoms): 59 s on 16 vCPUs (AMD EPYC).", "r²SCAN single point with a search for lower states in our DFT code, 5 runs (265 to 267 atoms): 203 to 909 s each on 16 vCPUs (AMD EPYC, Intel Xeon, Intel Xeon 6975P-C).", "sketches of the reaction's routes from a model of springs: 4 s on 2 vCPUs (AMD EPYC).", "searches for saddles and their ends with a learned potential, and not DFT (267 atoms): 65 s on one shared H100.", "r²SCAN single point in our DFT code, 2 runs (267 atoms): 72 to 181 s each on 16 vCPUs (Intel Xeon).", "r²SCAN relaxation of a reaction's end in our DFT code, 5 runs (265 to 267 atoms): 120 to 191 s each on 16 vCPUs (AMD EPYC, Intel Xeon).", "r²SCAN elastic band in our DFT code, 2 runs (267 atoms): 1,977 to 2,683 s each on 16 vCPUs (Intel Xeon).", "HSE06 relaxation in our DFT code (266 atoms): 371 s on 16 vCPUs (AMD EPYC).", "HSE06 single point with a search for lower states in our DFT code (266 atoms): 41 s on one H200.", "HSE06 relaxation of a reaction's end in our DFT code, 2 runs (265 to 267 atoms): 413 to 862 s each on 16 vCPUs (AMD EPYC, Intel Xeon).", "HSE06 relaxation of a reaction's end in our DFT code (267 atoms): 14 s on one H100.", "HSE06 elastic band in our DFT code (267 atoms): 6,898 s on 32 vCPUs (AMD EPYC).", "HSE06 single point with a search for lower states in our DFT code, 3 runs (267 atoms): 890 to 1,283 s each on 32 vCPUs (AMD EPYC, Intel Xeon).", "HSE06 single point with a search for lower states in our DFT code (265 atoms): 41 s on one H100.", "HISS single point with a search for lower states in our DFT code, 3 runs (267 atoms): 800 to 1,348 s each on 32 vCPUs (AMD EPYC, Intel Xeon).", "HISS single point with a search for lower states in our DFT code (266 atoms): 93 s on one H200.", "HISS single point with a search for lower states in our DFT code (265 atoms): 57 s on one H100.", "RPBE single point with a search for lower states in our DFT code, 5 runs (265 to 267 atoms): 122 to 181 s each on 16 vCPUs (AMD EPYC).", "r²SCAN+rVV10 single point with a search for lower states in our DFT code, 5 runs (265 to 267 atoms): 158 to 541 s each on 16 vCPUs (AMD EPYC, Intel Xeon).", "r²SCAN displacements of hydrogen in our DFT code, 3 runs (267 atoms): 361 to 857 s each on 16 vCPUs (AMD EPYC, Intel Xeon, Intel Xeon Platinum 8488C)."]}